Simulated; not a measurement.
{"formula": "CaF2", "space_group": "Fm-3m", "property": "lattice thermal conductivity", "of": {"temperature_K": 600}, "method": {"name": "the phonons' Boltzmann equation with three-phonon, four-phonon and isotope scattering, and wave-like tunnelling between branches, on forces from r²SCAN", "program": "The DFT code, phono3py 4.13 and FourPhonon 1.3, with our own scripts for the force constants", "known_error": "In our test of r²SCAN near 300 K on 7 crystals with such strongly damped phonons, it was typically a factor of 1.4 from the measured value, and mostly too low."}, "notes": ["The conductivity is a mean over directions, for the perfect lattice as it is at 0 K, whether or not that survives to this temperature.", "The force constants were fitted to the forces in 70 randomly displaced supercells, with Born charges found by perturbation theory with r²SCAN.", "The strongest bonds set the cubic forces' share, which says little of a loosely held atom.", "The carriers' medians are weighted by the heat that each mode carries, and that of the free path needn't be the product of the other two. These medians follow whichever modes still carry the heat, so more scattering can raise them.", "Branches are counted from the lowest at each wavevector.", "The phonons' mesh has 4,913 wavevectors, and a listed mode's share of the heat is that of all its equivalent wavevectors together. The modes nearest Γ also stand for the longer waves that the mesh misses, so their shares, and those of the lowest frequencies, depend on the mesh. The four-phonon rates are sampled at random, so the lifetime and share of a mode that is scattered mostly that way can be far off.", "Tunnelling between branches is in the conductivity, and is left out of the shares of the heat and of the medians. Tunnelling isn't calculated again for any figure in grains, with one isotope or without four-phonon scattering.", "The grains' walls are taken to scatter every phonon.", "Wavevectors q are in the reciprocal axes of the conventional cell.", "The remaining notes are on the crystal's structure and ground state.", "The gap of a halide in r²SCAN is typically 25 to 35% too narrow, by our tests."], "caution": "Some of these results are doubtful; see the notes after them.", "values": {"conductivity_W_per_m_K": 5.1, "isotopically_pure_conductivity_W_per_m_K": 5.1, "conductivity_in_100_nm_grains_W_per_m_K": 4.4, "lattice_thermal_diffusivity_mm2_per_s": 1.7, "isochoric_heat_capacity_MJ_per_m3_K": 2.98, "heat_carriers": {"median_free_path_nm": 3.9, "median_speed_km_per_s": 3.6, "median_lifetime_ps": 0.96, "percent_of_heat_capacity_that_carries_half_the_heat": 4.1}, "frequency_below_which_heat_is_carried_cm-1": {"50%": 134, "90%": 275}, "percent_of_heat_by_frequency_cm-1": {"0 to 50": 16, "50 to 100": 21, "100 to 150": 18, "150 to 200": 16, "200 to 250": 12, "250 to 300": 12, "over 300": 5}, "percent_of_heat_by_branch": {"1": 18, "2": 30, "3": 30, "4": 4, "5": 6, "6": 6, "7 to 9": 6}, "modes_that_carry_the_most_heat": [{"branch": 3, "at": "q = (2/17, 0, 0)", "equivalent_wavevectors": 6, "frequency_cm-1": 52, "speed_km_per_s": 7.2, "lifetime_ps": 13, "percent_of_heat": 3.2}, {"branch": 2, "at": "q = (1/17, 1/17, 1/17)", "equivalent_wavevectors": 8, "frequency_cm-1": 25, "speed_km_per_s": 4.0, "lifetime_ps": 28, "percent_of_heat": 3.0}, {"branch": 1, "at": "q = (1/17, 1/17, 1/17)", "equivalent_wavevectors": 8, "frequency_cm-1": 25, "speed_km_per_s": 4.0, "lifetime_ps": 28, "percent_of_heat": 3.0}, {"branch": 2, "at": "q = (2/17, 2/17, 0)", "equivalent_wavevectors": 12, "frequency_cm-1": 44, "speed_km_per_s": 4.2, "lifetime_ps": 21, "percent_of_heat": 3.0}, {"branch": 3, "at": "q = (1/17, 1/17, 1/17)", "equivalent_wavevectors": 8, "frequency_cm-1": 40, "speed_km_per_s": 6.5, "lifetime_ps": 9.0, "percent_of_heat": 2.5}, {"branch": 3, "at": "q = (3/17, 1/17, 1/17)", "equivalent_wavevectors": 24, "frequency_cm-1": 82, "speed_km_per_s": 6.8, "lifetime_ps": 3.7, "percent_of_heat": 2.5}, {"branch": 2, "at": "q = (3/17, 3/17, 1/17)", "equivalent_wavevectors": 24, "frequency_cm-1": 66, "speed_km_per_s": 4.0, "lifetime_ps": 8.8, "percent_of_heat": 1.8}, {"branch": 2, "at": "q = (3/17, 1/17, 1/17)", "equivalent_wavevectors": 24, "frequency_cm-1": 45, "speed_km_per_s": 4.0, "lifetime_ps": 5.7, "percent_of_heat": 1.3}], "heat_capacity_weighted_anharmonic_linewidth_percent_of_frequency": 6.3, "cubic_forces_at_classical_thermal_displacements_percent_of_harmonic": 28, "four_phonon_percent_of_heat_carrying_phonons_scattering": 21, "tunnelling_percent_of_conductivity": 11}, "structure": {"cell": {"a": 5.439}, "sites": [["Ca", "4a", 0, 0, 0], ["F", "8c", 0.25, 0.25, 0.25]], "relaxed_in": "r²SCAN", "starting_structure": "a measured one from the Crystallography Open Database"}, "measured": ["The measured thermal conductivity of the lattice is 9.7 W/(m K), at room temperature, by a dynamic two-strip method (quoted by Faraji et al., arXiv:2102.06745, 2021).", "Defects scatter too, so a real sample's value tends to lie below a perfect crystal's."], "ground_state": {"method": "r²SCAN", "program": "dft", "energy_above_hull_meV_per_atom": 0, "magnetic_order": "none"}, "notes_on_the_results": {"notes": ["The conductivity would be 29% higher without four-phonon scattering, and 2% lower in the relaxation-time approximation.", "Our own correction for the longest sound waves, which phono3py's mesh samples poorly, gives 6% of the conductivity.", "At 600 K its phonons are strongly damped. Heat then also shifts their frequencies, which is left out, and can change the value by a third or more.", "A separate calculation of its harmonic spectrum, by frozen waves, found no imaginary mode at its own wavevectors.", "The remaining notes are on the crystal's structure and ground state.", "Only estimates put some other structures of this formula higher, so one may still be lower. They rest partly on a stored DFT result in the DFT code's r²SCAN+rVV10, shifted by a fit to the scale of the DFT code's r²SCAN, and partly on a structure that a learned potential relaxed, and DFT didn't."]}, "run_times": {"this_property": ["Drawing of randomly displaced supercells: 1 s on 4 vCPUs (AMD EPYC).", "r²SCAN single point, 74 runs: from 4 s (18 atoms, 2×2×2 k-mesh) to 38 s (30 atoms, 24 k-points) on 4 vCPUs, summing to 12 min.", "r²SCAN DFPT permittivity and Born charges with their ground state (3 atoms, 6×6×6 k-mesh): 3 s on 4 vCPUs (Intel Xeon).", "phono3py and FourPhonon, phonon Boltzmann transport with three-phonon scattering and randomly sampled four-phonon processes, after a fit of force constants to given forces (3 atoms, 4,913 three-phonon q-points): 1.8 min on 16 vCPUs (AMD EPYC).", "Together these used 76 vCPU-minutes."]}}